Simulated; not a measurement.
{"formula": "Na2Sr7Al6F34", "space_group": "C2/m", "property": "lattice thermal conductivity", "of": {"temperature_K": 300}, "method": {"name": "harmonic phonons by finite displacements in r²SCAN", "program": "Our DFT code for the forces and phonopy 4.13 for the interpolation, with our own scripts for the force constants and sums", "known_error": "In our tests of r²SCAN, 11 of 136 crystals with a measured structure had an imaginary mode, and in 7 crystals whose lowest mode was at 20i to 73i cm⁻¹, VASP's lay within 9 cm⁻¹ of it."}, "notes": ["Wavevectors q are in the reciprocal axes of the conventional cell.", "The remaining notes are on the crystal's structure and ground state.", "The gap of a halide in r²SCAN is typically 25 to 35% too narrow, by our tests."], "caution": "Some of these results are doubtful; see the notes after them.", "structure": {"cell": {"a": 16.051, "b": 10.803, "c": 7.238, "beta": 101.16}, "sites": [["Na", "2a", 0, 0, 0], ["Na", "2c", 0, 0, 0.5], ["Sr", "2b", 0, 0.5, 0], ["Sr", "4i", 0.2387, 0, 0.8744], ["Sr", "8j", 0.1452, 0.1993, 0.302], ["Al", "4i", 0.3304, 0, 0.4552], ["Al", "8j", 0.1102, 0.2572, 0.7994], ["F", "4i", 0.0767, 0, 0.2807], ["F", "4i", 0.254, 0, 0.2346], ["F", "4i", 0.3966, 0, 0.6847], ["F", "8j", 0, 0.2804, 0.797], ["F", "8j", 0.0944, 0.1486, 0.6092], ["F", "8j", 0.1062, 0.3826, 0.6278], ["F", "8j", 0.1157, 0.1297, 0.9647], ["F", "8j", 0.1311, 0.3678, 0.9954], ["F", "8j", 0.2221, 0.2404, 0.8122], ["F", "8j", 0.2326, 0.383, 0.4583]], "relaxed_in": "r²SCAN", "starting_structure": "a measured one from the Crystallography Open Database"}, "values": {"conductivity_W_per_m_K": null}, "ground_state": {"method": "r²SCAN", "program": "our DFT code", "energy_above_hull_meV_per_atom": 0, "magnetic_order": "none"}, "notes_on_the_results": {"notes": ["No conductivity was calculated, since the Boltzmann equation needs every phonon to be real.", "There are imaginary modes at 2 of the 6 wavevectors that were calculated. The lowest calculated mode is 24i cm⁻¹ at q = (0, 0, 1/2). It has 92% of its kinetic energy on F. F moves furthest. So the crystal would probably distort at 0 K, unless zero-point motion prevents it. Heat can make such a structure stable, which harmonic phonons can't show."]}, "run_times": {"this_property": ["Our DFT code, r²SCAN single point, 365 runs: from 24 s (49 atoms, 32 k-points) to 5.7 min (98 atoms, 16 k-points) on 16 vCPUs, summing to 7.2 h.", "Our DFT code, r²SCAN DFPT permittivity and Born charges with their ground state (49 atoms, 18 k-points, further k-points of its own for the field's response): 1.7 min on 16 vCPUs (Intel Xeon).", "phonopy, phonon spectrum and thermal properties from given force constants (49 atoms): 70 s on 4 vCPUs (Intel Xeon).", "phonopy, phonon density of states from given force constants (49 atoms): 20 s on 4 vCPUs (Intel Xeon).", "Together these used 116 vCPU-hours."]}}